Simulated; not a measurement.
{"formula": "YCu", "space_group": "Pnma", "property": "surface energy and work function", "of": {"face": "(1 0 2)", "termination": "2 Cu, with Y at 0.34 Å beneath it as cut"}, "method": {"name": "r²SCAN on a slab", "program": "dft", "known_error": "In our r²SCAN tests, work functions were 0.2 eV too low on average and up to 0.7 (37 faces of 16 crystals), and five elements' mean surface energies within 21% of measurement; compounds' are untested."}, "notes": ["The surface stress is rough: in our test on one face of a metal, it went from 0.8 to 1.9 N/m with the mesh and the thickness.", "The cut breaks 20.4 Y–Cu (2.83 to 3.01 Å), 11.6 Y–Y (3.62 Å) and 2.9 Cu–Cu (2.63 Å) bonds per nm², for the two new faces together.", "The slab is bare and stoichiometric. A learned potential (PET-OMat) chose its cut and starting positions, from which r²SCAN relaxed it. A reconstruction may have been missed, and no other thickness was tried."], "values": {"surface_energy_J_per_m2": 1.2, "work_function_eV": 3.21, "tensile_surface_stress_averaged_over_directions_N_per_m": 1.0, "outer_atoms_move_out_from_slab_middle_A": {"Cu": -0.23}}, "structure": {"cell": {"a": 7.193, "b": 4.476, "c": 5.338}, "sites": [["Y", "4c", 0.1815, 0.25, 0.133], ["Cu", "4c", 0.031, 0.25, 0.6223]], "relaxed_in": "r²SCAN", "starting_structure": "a calculated one from the Open Quantum Materials Database", "slab": {"atoms": 40, "thickness_A": 12.5, "surface_cell": {"a": 4.48, "b": 15.34, "gamma": 90.0}}}, "ground_state": {"method": "r²SCAN", "program": "dft", "energy_above_hull_meV_per_atom": 0, "magnetic_order": "none"}, "run_times": {"this_property": ["The learned potential PET-OMat, first guess at the structure, which DFT may not use (8 atoms): 9 s on 4 vCPUs (AMD EPYC).", "The learned potential PET-OMat, screening and relaxations of candidate slabs, 3 runs (at most 112 atoms): from 33 s (1 face) to 2.7 min (14 faces) on 16 vCPUs, summing to 3.8 min.", "r²SCAN relaxation in a fixed cell, 4 runs (cell with vacuum): from 43 s (16 atoms, 63 k-points, 5 steps) to 69 s (40 atoms, 27 k-points, 5 steps) on 16 vCPUs (AMD EPYC), summing to 3.7 min.", "r²SCAN single point, 7 runs: from 15 s (8 atoms, 1,430 k-points) to 3.1 min (40 atoms, 52 k-points, cell with vacuum) on 16 vCPUs, summing to 6.9 min.", "Together these used 3.9 vCPU-hours.", "These runs were for 4 cuts of its faces together."]}}